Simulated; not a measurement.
{"formula": "Sr2IrIn2", "space_group": "C2/m", "property": "Bader charges", "method": {"name": "r²SCAN, with Bader's analysis of the density", "program": "our DFT code", "known_error": "In our tests on over 100 crystals, our DFT code's and VASP's mean charges of an element differed by 0.01 e in the median, and by about 0.3 e at most, in perchlorates, where our DFT code's match a calculation with all the electrons."}, "notes": ["Sites are numbered by element in the order of the structure's list, and are given only where an element's atoms differ by 0.05 e or more.", "A Bader charge is not an oxidation state: in a salt it's usually smaller, and in an alloy it also counts how the atoms share the space.", "Our own script averages the atoms' charges, and gives any maximum of the density on a bond between two like atoms of a non-metal or metalloid to those atoms.", "Electrons between the atoms, as in an electride, count as an atom's unless the density has a maximum there.", "The values leave out spin–orbit coupling."], "values": {"mean_charges_e": {"Sr": 1.32, "Ir": -1.67, "In": -0.49}, "charges_of_unlike_sites_e": {"In1": -0.04, "In2": -0.94}, "mean_basin_volumes_Å3": {"Sr": 21.5, "Ir": 32.9, "In": 34.4}}, "structure": {"cell": {"a": 11.988, "b": 4.41, "c": 12.029, "beta": 114.45}, "sites": [["Sr", "4i", 0.006, 0, 0.1621], ["Sr", "4i", 0.1976, 0, 0.6297], ["Ir", "4i", 0.3056, 0, 0.1744], ["In", "4i", 0.3157, 0, 0.9452], ["In", "4i", 0.4826, 0, 0.6169]], "relaxed_in": "r²SCAN", "starting_structure": "a calculated one from the Alexandria database"}, "ground_state": {"method": "r²SCAN", "program": "our DFT code", "energy_above_hull_meV_per_atom": 42, "magnetic_order": "none"}, "run_times": {"this_property": ["Our DFT code, r²SCAN single point with Bader charges (10 atoms, 400 k-points): 20 s on 16 vCPUs (AMD EPYC)."]}}